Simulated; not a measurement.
{"material": "amorphous SiSnO₄ on Ga₂AsSb", "family": "amorphous insulators on silicon, germanium and other cubic channels", "design": {"channel": "Ga2AsSb", "host": "Sn", "guest": "Si", "share": 0.5, "nitrogen": 0}, "what": "one cell of amorphous SiSnO₄", "formula": "Sn19O76Si19", "method": "Quenched from the melt with the learned potential PET-MAD, which also gave the vibrations, and relaxed with its cell in r²SCAN (our DFT code). The gap with vibrations is from one snapshot, so its difference from the gap at rest is noisy. A gap is at Γ. It passes over one filled level for every 20 anions, and up to as many empty ones that are spread over fewer than ten atoms. The optical permittivity is from r²SCAN in VASP.", "check_against_measurements": {"summary": "This method failed its check, against internal photoemission from one group on 12 channels and photoemission from seven groups on silicon. Between channels, a change in the insulator's conduction edge over the channel's valence edge was 0.68 eV off (root mean square), where 0.5 was allowed and predicting no change gives 0.70. A change of insulator was 0.69 eV off for electrons, against 0.64, and 0.87 for holes, against 0.92. Without silica, both were about twice as far off as predicting no change. Against internal photoemission, the conduction edges of insulators other than silica lay 0.5 eV too low on silicon, on average, and 0.5 eV too high on germanium. Barriers for holes were 0.7 eV too high on average, and Al₂O₃'s and HfO₂'s on silicon 0.9 to 2.3 eV too high. Nine of the alloy channels weren't compared, SiGe among them. The channel's gap, which the barrier for electrons subtracts, is unchecked, as are the density, the permittivity and the bonds.", "properties": {}}, "caveats": ["By our own rule, a cell is partly crystallised if its cations' strongest Bragg peak is over half a perfect crystal's. Glassy ones have 0.15 to 0.4 of it, and some lie between.", "The hybrid's gaps of these glasses can miss those of real films by about 2 eV either way. Silica's is 9.9 eV against a measured 8.9 (Afanas'ev and Stesmans, 2000)."], "quench_ps": 13.8, "partly_crystallised": false, "density_g_cm3": 3.728, "optical_permittivity_zz": 2.643, "gap_ev": {"r2scan": 2.896, "hse06": 4.041, "dielectric_dependent_pbe0": 6.111, "dielectric_dependent_pbe0_with_vibrations": 5.601}, "cations": {"Si": {"anions_around": 4.0, "median_bond_angstrom": 1.622}, "Sn": {"anions_around": 5.158, "median_bond_angstrom": 2.009}}, "largest_force_left_ev_angstrom": 0.04, "structure_from_learned_potential": {"lattice_angstrom": [[12.137, 0.0, 0.0], [0.0, 12.137, 0.0], [0.0, 0.0, 12.137]], "sites_fractional": [["O", 0.8928, 0.654, 0.6278], ["Si", 0.2261, 0.7106, 0.2587], ["O", 0.5687, 0.2587, 0.1906], ["O", 0.6702, 0.4484, 0.1887], ["Si", 0.7677, 0.4439, 0.0955], ["O", 0.3509, 0.0384, 0.3147], ["O", 0.6769, 0.043, 0.5958], ["O", 0.5863, 0.3623, 0.3733], ["Sn", 0.3069, 0.7414, 0.0056], ["O", 0.3873, 0.3016, 0.7442], ["O", 0.3253, 0.7624, 0.1812], ["Si", 0.6634, 0.5449, 0.5669], ["O", 0.219, 0.3418, 0.6058], ["Sn", 0.3417, 0.0033, 0.6731], ["O", 0.9425, 0.0388, 0.3031], ["O", 0.4961, 0.8843, 0.3557], ["Si", 0.8454, 0.9034, 0.0669], ["Sn", 0.061, 0.6848, 0.6686], ["O", 0.47, 0.0813, 0.9213], ["Sn", 0.5532, 0.7467, 0.4269], ["O", 0.4624, 0.3008, 0.9632], ["O", 0.0807, 0.532, 0.6001], ["O", 0.4497, 0.4486, 0.2215], ["O", 0.7914, 0.5704, 0.0657], ["O", 0.0322, 0.7861, 0.5353], ["Sn", 0.0215, 0.346, 0.0786], ["O", 0.1659, 0.8591, 0.0095], ["O", 0.3032, 0.7656, 0.8413], ["Sn", 0.1836, 0.8553, 0.5075], ["O", 0.0605, 0.0366, 0.8451], ["O", 0.1284, 0.1503, 0.293], ["Sn", 0.9138, 0.4952, 0.5589], ["O", 0.7675, 0.9557, 0.1654], ["O", 0.9463, 0.3738, 0.6649], ["O", 0.1103, 0.9776, 0.4306], ["O", 0.924, 0.5781, 0.4189], ["O", 0.5613, 0.664, 0.2849], ["Si", 0.4219, 0.7646, 0.7731], ["Sn", 0.9575, 0.1085, 0.9391], ["O", 0.0428, 0.1878, 0.0544], ["O", 0.8672, 0.2367, 0.9017], ["Sn", 0.0871, 0.4193, 0.7272], ["Sn", 0.8838, 0.7284, 0.4697], ["O", 0.7235, 0.1685, 0.0474], ["Si", 0.2654, 0.2629, 0.7089], ["Si", 0.7393, 0.2516, 0.9433], ["O", 0.2167, 0.7611, 0.377], ["O", 0.1382, 0.9627, 0.2084], ["O", 0.9736, 0.6526, 0.9824], ["O", 0.2578, 0.14, 0.6648], ["O", 0.7248, 0.3779, 0.987], ["Si", 0.5383, 0.3514, 0.497], ["O", 0.1382, 0.4064, 0.1677], ["O", 0.1938, 0.9226, 0.666], ["Sn", 0.6667, 0.0974, 0.1806], ["Si", 0.5679, 0.1173, 0.5755], ["O", 0.8547, 0.7953, 0.3234], ["O", 0.8012, 0.7835, 0.0351], ["O", 0.8512, 0.9895, 0.9671], ["Si", 0.0965, 0.8586, 0.1255], ["Si", 0.3693, 0.0005, 0.9587], ["O", 0.3968, 0.8832, 0.0065], ["Si", 0.7016, 0.9106, 0.5943], ["Sn", 0.4987, 0.2159, 0.825], ["O", 0.1893, 0.6212, 0.9972], ["O", 0.4949, 0.0737, 0.4736], ["O", 0.4104, 0.6906, 0.4747], ["O", 0.0907, 0.5701, 0.8041], ["O", 0.707, 0.0743, 0.3359], ["O", 0.7376, 0.8615, 0.7133], ["O", 0.3107, 0.0855, 0.0534], ["O", 0.2309, 0.3923, 0.3931], ["Sn", 0.8126, 0.95, 0.3387], ["Si", 0.5707, 0.3812, 0.2442], ["O", 0.3146, 0.5192, 0.5555], ["O", 0.0491, 0.7846, 0.7953], ["O", 0.5967, 0.8437, 0.5514], ["O", 0.7902, 0.6563, 0.8653], ["O", 0.5956, 0.2472, 0.5592], ["Sn", 0.1506, 0.9031, 0.8287], ["O", 0.6586, 0.2274, 0.8393], ["Si", 0.2943, 0.3987, 0.5083], ["Si", 0.4229, 0.9805, 0.4082], ["O", 0.3298, 0.2527, 0.1879], ["Si", 0.8403, 0.665, 0.9865], ["O", 0.6809, 0.6476, 0.4786], ["Si", 0.078, 0.5786, 0.9421], ["O", 0.5514, 0.4714, 0.5518], ["O", 0.3363, 0.9412, 0.5082], ["O", 0.5175, 0.0581, 0.1392], ["O", 0.8057, 0.893, 0.5059], ["Sn", 0.6782, 0.7239, 0.7751], ["O", 0.2792, 0.5811, 0.2531], ["O", 0.2267, 0.7143, 0.5989], ["Sn", 0.4405, 0.6265, 0.1918], ["O", 0.9699, 0.8875, 0.1117], ["O", 0.4135, 0.6597, 0.6899], ["O", 0.0447, 0.4475, 0.9548], ["O", 0.8775, 0.382, 0.1416], ["Sn", 0.2551, 0.1023, 0.2069], ["O", 0.4248, 0.6288, 0.0341], ["O", 0.7584, 0.4542, 0.5508], ["Si", 0.3431, 0.6458, 0.5782], ["O", 0.534, 0.7468, 0.8443], ["O", 0.4067, 0.3281, 0.4935], ["Si", 0.0717, 0.0311, 0.3189], ["O", 0.4365, 0.8803, 0.7106], ["O", 0.6529, 0.5948, 0.6881], ["O", 0.2885, 0.9983, 0.8497], ["Sn", 0.4543, 0.1964, 0.0812], ["O", 0.1718, 0.3015, 0.7994], ["O", 0.1149, 0.7426, 0.1892], ["Sn", 0.278, 0.4069, 0.2415], ["O", 0.4887, 0.106, 0.687]]}, "structure_after_r2scan": {"lattice_angstrom": [[12.182, 0.246, 0.1], [0.246, 12.035, -0.082], [0.1, -0.082, 12.173]], "sites_fractional": [["O", 0.8962, 0.6615, 0.626], ["Si", 0.2215, 0.7135, 0.2589], ["O", 0.5668, 0.2593, 0.1856], ["O", 0.6638, 0.4507, 0.1879], ["Si", 0.7621, 0.4467, 0.0943], ["O", 0.3488, 0.0457, 0.3195], ["O", 0.6765, 0.0383, 0.5945], ["O", 0.5879, 0.357, 0.3706], ["Sn", 0.3071, 0.7383, 0.0044], ["O", 0.3875, 0.3019, 0.7458], ["O", 0.3212, 0.7622, 0.1816], ["Si", 0.6666, 0.5379, 0.5589], ["O", 0.2219, 0.3434, 0.6068], ["Sn", 0.3444, 0.0006, 0.6754], ["O", 0.9392, 0.0475, 0.312], ["O", 0.4933, 0.8827, 0.3521], ["Si", 0.8462, 0.9056, 0.0633], ["Sn", 0.0634, 0.687, 0.6704], ["O", 0.4676, 0.0766, 0.9219], ["Sn", 0.5481, 0.7438, 0.4245], ["O", 0.4504, 0.2978, 0.9666], ["O", 0.0837, 0.5338, 0.5983], ["O", 0.4454, 0.4473, 0.2247], ["O", 0.7868, 0.5728, 0.0643], ["O", 0.0361, 0.7951, 0.5421], ["Sn", 0.0202, 0.3489, 0.0834], ["O", 0.1682, 0.8603, 0.0109], ["O", 0.308, 0.7611, 0.8406], ["Sn", 0.1855, 0.8602, 0.5109], ["O", 0.0608, 0.0397, 0.8489], ["O", 0.1224, 0.1559, 0.2953], ["Sn", 0.9164, 0.5016, 0.556], ["O", 0.7703, 0.9596, 0.165], ["O", 0.946, 0.3819, 0.6653], ["O", 0.1108, 0.9839, 0.4333], ["O", 0.9346, 0.5837, 0.417], ["O", 0.5566, 0.6604, 0.2812], ["Si", 0.4271, 0.7589, 0.7726], ["Sn", 0.9513, 0.1095, 0.9426], ["O", 0.0352, 0.1881, 0.057], ["O", 0.8616, 0.2361, 0.8938], ["Sn", 0.0865, 0.4208, 0.7235], ["Sn", 0.9004, 0.7379, 0.4668], ["O", 0.7321, 0.1717, 0.0503], ["Si", 0.268, 0.2646, 0.7098], ["Si", 0.7361, 0.2532, 0.9436], ["O", 0.2109, 0.7639, 0.378], ["O", 0.1354, 0.9659, 0.2106], ["O", 0.9735, 0.6516, 0.9862], ["O", 0.2631, 0.1412, 0.6637], ["O", 0.7186, 0.3814, 0.9868], ["Si", 0.5397, 0.347, 0.4945], ["O", 0.1307, 0.4039, 0.1789], ["O", 0.1966, 0.9259, 0.6692], ["Sn", 0.6666, 0.1026, 0.1801], ["Si", 0.5661, 0.1137, 0.5763], ["O", 0.8811, 0.8041, 0.3193], ["O", 0.8017, 0.7858, 0.0358], ["O", 0.8491, 0.9884, 0.9615], ["Si", 0.096, 0.8632, 0.1259], ["Si", 0.369, 0.9968, 0.9596], ["O", 0.3978, 0.8775, 0.005], ["Si", 0.6978, 0.9039, 0.5913], ["Sn", 0.495, 0.212, 0.8289], ["O", 0.1905, 0.6212, 0.995], ["O", 0.4925, 0.0717, 0.4764], ["O", 0.4056, 0.6904, 0.4708], ["O", 0.09, 0.5688, 0.8059], ["O", 0.7016, 0.0766, 0.3357], ["O", 0.7333, 0.8528, 0.7082], ["O", 0.3101, 0.0824, 0.0582], ["O", 0.2302, 0.3944, 0.3966], ["Sn", 0.8141, 0.9538, 0.3365], ["Si", 0.5682, 0.3813, 0.2436], ["O", 0.3181, 0.5181, 0.5573], ["O", 0.0542, 0.7868, 0.7984], ["O", 0.593, 0.8441, 0.5459], ["O", 0.7972, 0.655, 0.8639], ["O", 0.5955, 0.2422, 0.5583], ["Sn", 0.1532, 0.9042, 0.8308], ["O", 0.6524, 0.225, 0.8457], ["Si", 0.2958, 0.3985, 0.5089], ["Si", 0.4213, 0.9821, 0.4092], ["O", 0.3254, 0.253, 0.1913], ["Si", 0.8405, 0.6644, 0.9868], ["O", 0.6707, 0.6413, 0.4741], ["Si", 0.0805, 0.5771, 0.9439], ["O", 0.5563, 0.4655, 0.5522], ["O", 0.3371, 0.9408, 0.5097], ["O", 0.5221, 0.0564, 0.1382], ["O", 0.8021, 0.8866, 0.5012], ["Sn", 0.6839, 0.7139, 0.7704], ["O", 0.2738, 0.5817, 0.2521], ["O", 0.2275, 0.7156, 0.6016], ["Sn", 0.4376, 0.6241, 0.1912], ["O", 0.9707, 0.8954, 0.1069], ["O", 0.4202, 0.6575, 0.6838], ["O", 0.0511, 0.446, 0.96], ["O", 0.8718, 0.383, 0.1404], ["Sn", 0.2514, 0.1038, 0.2108], ["O", 0.4244, 0.6216, 0.0343], ["O", 0.768, 0.4513, 0.5318], ["Si", 0.3447, 0.6453, 0.5773], ["O", 0.5387, 0.7353, 0.8414], ["O", 0.4091, 0.3258, 0.4909], ["Si", 0.0684, 0.0371, 0.3233], ["O", 0.441, 0.877, 0.7148], ["O", 0.6688, 0.5821, 0.6838], ["O", 0.2886, 0.9977, 0.8521], ["Sn", 0.4494, 0.1931, 0.0833], ["O", 0.1717, 0.3043, 0.799], ["O", 0.1118, 0.7465, 0.1896], ["Sn", 0.2727, 0.4097, 0.2443], ["O", 0.4895, 0.1026, 0.6896]]}, "run_times": ["r²SCAN and HSE06 on the channel's crystal in our DFT code (8 atoms): 91 s on 16 vCPUs (AMD EPYC).", "melt, quench and vibrations of the glass with PET-MAD, 6 runs (114 atoms): 2,376 to 2,597 s each on 4 vCPUs (AMD EPYC).", "r²SCAN relaxation of the glass in our DFT code, 6 runs (114 atoms): 171 to 1,532 s each on 16 vCPUs (AMD EPYC, Intel Xeon).", "levels of the glass in our DFT code, once with HSE06 and twice with dielectric-dependent PBE0, 6 runs (114 atoms): 334 to 746 s each on 16 vCPUs (AMD EPYC, Intel Xeon).", "melt and quench of the insulator on the channel with PET-MAD, 10 runs (256 atoms): 455 to 1,346 s each on 16 vCPUs (AMD EPYC, Intel Xeon).", "r²SCAN relaxation of the stack in our DFT code, 10 runs (256 atoms): 299 to 738 s each on 16 vCPUs (AMD EPYC, Intel Xeon)."]}